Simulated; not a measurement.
{"formula": "BaErReN4", "space_group": "P2_1/m", "property": "refractive index and optical absorption", "method": {"name": "r²SCAN by independent particles, moved to HSE06's gap, without excitons, local fields, phonons or spin–orbit coupling", "program": "our DFT code", "known_error": "We have no test with 4f electrons held in the core, and in our tests on 54 other crystals with direct gaps over 1.2 eV, it missed the refractive index measured below the gap by 3% on average."}, "notes": ["If p, d or f levels of Re form a band edge, spin–orbit coupling mixes them, which can brighten a weak or forbidden transition, though not one that parity forbids, and can shrink the spread between polarisations. The 4f electrons of Er are held in the core, so every transition from or to them is missing, and the real crystal can absorb light below these onsets.", "The onsets share the error of HSE06's gap. In our tests on six semiconductors with 4f electrons in the core, HSE06's gap was narrower than the measured one, mostly an edge of absorption, by 0.35 eV on average and by up to 0.6.", "Coordinates of k are in the reciprocal axes of the conventional cell.", "The remaining notes are on the crystal's structure and ground state.", "Er is calculated as trivalent, with its 4f electrons held in the core, so their moment and levels are left out. Its PAW file is pslibrary's, regenerated with an added f projector that was set by agreement with VASP.", "The gap in r²SCAN is usually too narrow, but the 4f levels that are left out, above all Pr's and Tb's, can really lie inside a wide gap, and make the real one narrower still.", "The ground state's values with spin–orbit coupling are our DFT code's without it, plus the changes that VASP finds in r²SCAN, since our DFT code can't add it with our PAW files that hold 4f electrons in the core."], "values": {"refractive_index_at_long_wavelengths": 2.36, "electronic_permittivity": 5.58, "refractive_index_at_589_nm": 2.48, "refractive_index_at_589_nm_by_polarisation": {"along b": 2.41, "perpendicular to the ab plane": 2.46, "along a": 2.56}, "birefringence_at_long_wavelengths": 0.133, "birefringence_at_589_nm": 0.149, "abbe_number": 16, "onset_of_direct_absorption_at_1_per_μm_eV": 3.58, "onset_above_band_gap_eV": 0.42, "onset_of_direct_absorption_at_10_per_μm_eV": 3.92, "direct_absorption_at_589_nm_per_μm": 0, "efficiency_of_an_ideal_solar_cell_0.5_μm_thick_by_direct_absorption_percent": 1.1}, "structure": {"cell": {"a": 5.85, "b": 5.918, "c": 7.379, "beta": 106.97}, "sites": [["Ba", "2e", 0.2194, 0.25, 0.4311], ["Er", "2e", 0.3004, 0.25, 0.9596], ["Re", "2e", 0.7556, 0.25, 0.8364], ["N", "2e", 0.9461, 0.25, 0.6815], ["N", "2e", 0.9548, 0.25, 0.0687], ["N", "4f", 0.4497, 0.5103, 0.196]], "relaxed_in": "r²SCAN", "starting_structure": "a calculated one from the Alexandria database"}, "ground_state": {"method": "r²SCAN", "program": "our DFT code", "energy_above_hull_meV_per_atom": 0, "magnetic_order_without_4f_moments": "none"}, "notes_on_the_results": {"notes": ["Every transition is moved up by 0.69 eV, which makes the least direct gap 3.23 eV, as in HSE06. The band gap in HSE06 is 3.17 eV, and without phonons nothing is absorbed between the two.", "The transition across r²SCAN's least direct gap, at a point near k = (0.24, 0, 0.02), is forbidden or nearly so: its Kane energy 2|p|²/m is under 0.01 eV. The first transition at that point whose mean Kane energy is 1 eV or more lies 1.12 eV higher.", "Direct absorption that is under 1 per μm, but can still matter in a thick piece, begins at the least direct gap of 3.23 eV.", "Some polarisation reaches 1 per μm at 3.55 eV, and at 3.72 eV all of them do, a spread of 0.16 eV. The first polarisation lies nearly perpendicular to the ab plane and the last at 7° from a, 87° apart.", "Up to 10 eV, the mean ε₂, smoothed by 0.1 eV, has peaks of 6.6 at 4.4 eV, 6.2 at 5.7 eV and 7.0 at 7.9 eV.", "Sunlight (AM1.5G) offers 1.2 mA/cm² above the band gap of 3.17 eV, of which a film 500 nm thick on a mirror, with no reflection at its front, absorbs 0.4 by direct transitions. With only the radiative loss of a perfect absorber with that gap, a film's efficiency would be 1.1%."]}, "run_times": {"this_property": ["Our DFT code, HSE06 single point with band energies (14 atoms, 36 k-points, bands at 8 k-points): 2.5 min on 16 vCPUs (Intel Xeon).", "Our DFT code, r²SCAN single point with independent-particle optics (14 atoms, 72 k-points, 36-point k-mesh for the optics, 136 bands, k·p interpolation between the k-points): 1.9 min on 4 vCPUs (Intel Xeon).", "Our DFT code, r²SCAN single point with independent-particle optics (14 atoms, 72 k-points, 1 k-point for the optics, 55 empty bands): 48 s on 4 vCPUs (Intel Xeon).", "Together these used 51 vCPU-minutes."]}}